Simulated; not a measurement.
{"formula": "Sr2DyPuO6", "space_group": "P2_1/c", "property": "orbital make-up of the electronic states", "method": {"name": "r²SCAN+U (U = 1 eV on Pu), with Löwdin's projections of the states", "program": "our DFT code", "known_error": "We haven't tested it with a U on an f shell, and without a U another choice of orbitals often changes a share by 10 to 60% of itself, and typically moves a centre by 0.1 eV, or by 0.3 for an early metal's d and 0.7 for a metal's p."}, "notes": ["Our DFT code projects the states on free atoms' orbitals, made orthogonal by Löwdin's method, and our own script averages over energy, so counts and shares are approximate.", "A shell's centre is the mean energy of the middle 80% of its filled states, over all its element's atoms, and its marks are the means around their 10% and 90% points. Its count includes its share of the bonds, so a formally empty shell has one too.", "What a shell has below the lowest energy that is counted, as in the 2s bands of N, O and F, is left out, so its count can be short.", "Energies are from the valence-band top, and states are counted down to −12 eV. A shell may have gaps between its marks, so its centre is a mean and needn't be a level. Weight in a distant band can pull a mark far out, and the centre too.", "The U lowers the filled states of the shell that it acts on and raises the empty ones, so these figures depend on its size.", "In reality the 5f states of Pu are much changed by spin–orbit coupling and by correlation, which are left out, so their figures are only a rough guide.", "The shares of the highest filled and the lowest empty state are means over any states that are degenerate with them. Those within 0.3 eV can differ, since a flatter band nearby can outweigh that state.", "The rest of the states lies in shells that aren't named, such as most elements' outer s, or in no orbital, as between the atoms. Most metals' empty p shells aren't projected on, so their neighbours' counts and shares take in part of that weight.", "The empty d shell of Sr is projected on for the shares, and not for the counts.", "The d shells of Sr, Dy and Pu are wide enough to take in part of the neighbours' states, so their weight in the filled states can be too high.", "The remaining notes are on the crystal's structure and ground state.", "Dy is calculated as trivalent, with its 4f electrons held in the core, so their moment and levels are left out. Its PAW file is pslibrary's, regenerated with an added f projector that was set by agreement with VASP.", "VASP's runs for spin–orbit coupling didn't start from the ground state's filling of the orbitals, and with a U they may have ended in others.", "The ground state's values with spin–orbit coupling are our DFT code's without it, plus the changes that VASP finds in r²SCAN+U, since our DFT code can't add it with our PAW files that hold 4f electrons in the core.", "r²SCAN+U can choose the wrong magnetic order, or give one to a crystal that really has none."], "caution": "The crystal's structure or ground state is in some doubt; see the notes after the results.", "values": {"filled_shells": {"Dy 5d": {"electrons_per_atom": 1.3, "centre_eV": -2.57, "lower_mark_eV": -3.5, "upper_mark_eV": -1.2}, "Pu 6d": {"electrons_per_atom": 1.6, "centre_eV": -2.98, "lower_mark_eV": -3.5, "upper_mark_eV": -2.1}, "Pu 5f": {"electrons_per_atom": 4.6, "centre_eV": -1.47, "lower_mark_eV": -2.7, "upper_mark_eV": -0.1}, "O 2p": {"electrons_per_atom": 4.9, "centre_eV": -1.96, "lower_mark_eV": -3.3, "upper_mark_eV": -0.7}}, "shares_within_0.3_eV_of_the_valence_band_top_percent": {"Pu 5f": 49, "O 2p": 44, "Sr 4d": 3, "Dy 5d": 1, "the rest": 2}, "shares_within_0.3_eV_of_the_conduction_band_bottom_percent": {"Pu 5f": 99, "the rest": 1}, "shares_of_the_highest_filled_state_percent": {"O 2p": 51, "Pu 5f": 45, "Sr 4d": 2, "the rest": 2}, "shares_of_the_lowest_empty_state_percent": {"Pu 5f": 98, "the rest": 1}}, "structure": {"cell": {"a": 5.934, "b": 6.059, "c": 10.326, "beta": 125.09}, "sites": [["Sr", "4e", 0.261, 0.044, 0.7492], ["Dy", "2a", 0, 0, 0], ["Pu", "2d", 0.5, 0, 0.5], ["O", "4e", 0.1585, 0.0365, 0.2569], ["O", "4e", 0.2624, 0.6992, 0.0507], ["O", "4e", 0.357, 0.2126, 0.0547]], "relaxed_in": "r²SCAN+U (U = 1 eV on Pu)", "starting_structure": "a calculated one from the Alexandria database"}, "ground_state": {"method": "r²SCAN+U", "program": "our DFT code", "energy_above_hull_meV_per_atom": 0, "magnetic_order_without_4f_moments": "antiferromagnetic"}, "notes_on_the_results": {"notes": ["The remaining notes are on the crystal's structure and ground state.", "The ground state's moments on plutonium are the spins alone, without the orbital moments that spin–orbit coupling brings. The real moments on plutonium, and their order, may be quite different, or they may vanish.", "The electrons with a U may settle in several states, and this is the lowest that a search found in this cell."]}, "run_times": {"this_property": ["Our DFT code, r²SCAN+U single point with density of states, 2 runs (40 atoms, 36 k-points, 324-point k-mesh for the density of states, spin-polarised): 2.2 min each on 16 vCPUs (AMD EPYC).", "Of these, the runs added for the analysis of the shells (methods run: r²SCAN+U) used 35 vCPU-minutes.", "Of these, the runs added for the analysis of the band edges (methods run: r²SCAN+U) used 36 vCPU-minutes.", "A calculation may also rest on runs that weren't added for it."]}}